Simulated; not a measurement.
{"formula": "Y3ZnN", "space_group": "Pm-3m", "property": "Bader charges", "method": {"name": "r²SCAN, with Bader's analysis of the density", "program": "our DFT code", "known_error": "In our tests on over 100 crystals, our DFT code's and VASP's mean charges of an element differed by 0.01 e in the median, and by about 0.3 e at most, in perchlorates, where our DFT code's match a calculation with all the electrons."}, "notes": ["A Bader charge is not an oxidation state: in a salt it's usually smaller, and in an alloy it also counts how the atoms share the space.", "Our own script averages the atoms' charges, and gives any maximum of the density on a bond between two like atoms of a non-metal or metalloid to those atoms.", "Electrons between the atoms, as in an electride, count as an atom's unless the density has a maximum there."], "caution": "The crystal's structure or ground state is in some doubt; see the notes after the results.", "values": {"mean_charges_e": {"Y": 1.48, "Zn": -2.36, "N": -2.09}, "mean_basin_volumes_Å3": {"Y": 17.9, "Zn": 38.9, "N": 15.6}}, "structure": {"cell": {"a": 4.764}, "sites": [["Y", "3c", 0, 0.5, 0.5], ["Zn", "1a", 0, 0, 0], ["N", "1b", 0.5, 0.5, 0.5]], "relaxed_in": "r²SCAN", "starting_structure": "a calculated one from the Alexandria database"}, "ground_state": {"method": "r²SCAN", "program": "our DFT code", "energy_above_hull_meV_per_atom": 54, "magnetic_order": "none"}, "notes_on_the_results": {"notes": ["The remaining notes are on the crystal's structure and ground state.", "The crystal lies 54 meV per atom above another structure of this formula, one from Alexandria in space group Pnma."]}, "run_times": {"this_property": ["Our DFT code, r²SCAN single point with Bader charges (5 atoms, 864 k-points): 6 s on 4 vCPUs (AMD EPYC)."]}}